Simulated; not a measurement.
{"material": "amorphous Sb₁₉Ge₁₂Se₄₁Te₂₈", "nominal_atomic_percent": {"Ge": 12.0, "Sb": 19.0, "Se": 41.0, "Te": 28.0}, "how_its_cells_were_made": "A learned potential (a NEP) cooled 6 melts of about 100 atoms (starting temperature 1200 K) at 0.7 K/ps, under 0.3 GPa, and another, PET-MAD, annealed them. VASP, in r²SCAN+rVV10 without spin, then relaxed each glass's atoms and volume at 0 K. The melts were cooled under a load, which was chosen to bring six trial glasses near their measured densities. So fast a quench leaves more disorder than a real glass has, and the composition may really crystallise or unmix.", "cells": 6, "density": {"method": "The volume that VASP's r²SCAN+rVV10 gave after the learned potential's quench.", "known_error": "It was about 4% under the measured density in 32 chalcogenide glasses and films.", "g_per_cm3": 5.1}, "thermal_conductivity": {"method": "Calculated by the harmonic theory of Allen and Feldman, in r²SCAN+rVV10 without spin, by our plane-wave PAW DFT code. That relaxed each cell's atoms again at its volume, to 0.003 eV/Å, and found its force constants by perturbation theory, at 300 eV and Γ. They were interpolated to 4×4×4 wavevectors, with the long-ranged forces of the Born charges. Those forces are left out in cell 6, where the filled and empty levels at that k-point, which may be a defect's, lie within 0.5 eV, and the levels there are smeared by 0.05 eV. A mode's diffusivity sums its couplings to the others by the heat flux, and we gave that sum's delta function a Gaussian's standard deviation of 0.3 to 0.34 meV, which is four spacings of the lower half of the modes. The modes have Bose–Einstein statistics, and the structure is frozen at every temperature. Anharmonicity, the long free paths of sound waves, any electrons' heat and a film's interfaces are left out.", "known_error": "It usually reads low, and it failed its check on changes. For about 35 chalcogenide glasses and films at room temperature, it gave a median of about 0.75 of the measured value, and 0.6 to 1.15 for eight in ten. Most bulk selenides read about 0.7, as did Ge₂Sb₂Te₅, the best-measured film, while one laboratory's films and two Te-rich glasses mostly read high. It followed the changes among bulk Ge–Ga–Se glasses, but among like tellurides it did worse than assuming none. Other temperatures are unchecked, and many such glasses soften or crystallise below 600 K.", "numerical_tests": "In tests on about ten chalcogenide cells, another k-point moved the value at 300 K by up to 4%, and the recommended 500 eV by about 1% at most. Leaving out the Born charges' forces lowered it by 2 to 6%. VASP's force constants, with our own sum, gave 7% more in one cell. Twice the atoms moved GeSe₂'s by −1 ± 3%.", "cautions": ["Some of these results are doubtful; see the notes after them."], "at_300_k_w_per_m_k": 0.132, "its_standard_error_over_the_cells": 0.003, "by_cell_at_300_k_w_per_m_k": {"1": 0.125, "2": 0.13, "3": 0.138, "4": 0.143, "5": 0.122, "6": 0.137}, "thermal_diffusivity_at_300_k_mm2_per_s": 0.108, "by_temperature_w_per_m_k": {"100 K": 0.123, "150 K": 0.129, "200 K": 0.131, "250 K": 0.132, "300 K": 0.132, "400 K": 0.133, "500 K": 0.133, "600 K": 0.133}, "notes_on_the_results": {"cautions": ["In cell 6, some interpolated modes away from Γ are imaginary, and are left out."]}}, "minimum_thermal_conductivity": {"method": "Cahill and Pohl's formula, for comparison, with the speeds of sound from Voigt's averages of VASP's r²SCAN+rVV10 elastic constants. For those a learned potential proposed how the ions follow a strain.", "known_error": "It reads high. For about 35 chalcogenides, the value at 300 K was a median 1.3 times the measured one, and 1.1 to 2.1 for eight in ten. Such cells' Young's moduli average about 14% under the measured ones, so the speeds are probably a little low.", "longitudinal_and_transverse_speeds_km_per_s": [2.15, 1.14], "at_300_k_w_per_m_k": 0.24, "at_high_temperature_w_per_m_k": 0.24}, "thermodynamics": {"method": "Our harmonic sums over the same r²SCAN+rVV10 modes of our DFT code, at constant volume.", "known_error": "They weren't checked against measurements. They leave out anharmonicity, expansion, the glass transition and the configurational entropy.", "heat_capacity_j_per_g_k": {"100 K": 0.19, "150 K": 0.217, "200 K": 0.23, "250 K": 0.237, "300 K": 0.24, "400 K": 0.244, "500 K": 0.246, "600 K": 0.247}, "vibrational_entropy_at_300_k_j_per_k_and_mole_of_atoms": 45.5, "zero_point_energy_mev_per_atom": 22.3}, "vibrations": {"method": "Our sums over the same harmonic r²SCAN+rVV10 modes and Allen–Feldman diffusivities of our DFT code, with the cells pooled. A participation ratio is 1 where all atoms share a mode's energy equally.", "known_error": "They weren't checked against measurements. In four cells of various glasses, VASP's wavenumbers agreed within about 5 cm⁻¹ (root mean square). So small a cell describes the lowest band poorly, and overstates a localised mode's participation ratio.", "columns": ["per cent of the modes", "their mean diffusivity in mm²/s", "per cent of the conductivity at 300 K", "their mean participation ratio at Γ", "per cent of the infrared intensity at Γ, by the Born charges of cells 1, 2, 3, 4 and 5"], "by_wavenumber_per_cm": {"0 to 20": [3.3, 0.441, 13.8, 0.37, 0.5], "20 to 40": [11.0, 0.254, 26.8, 0.46, 2.7], "40 to 60": [13.4, 0.178, 22.9, 0.46, 4.8], "60 to 80": [13.3, 0.129, 16.4, 0.44, 6.3], "80 to 100": [10.7, 0.09, 9.1, 0.36, 7.9], "100 to 120": [6.8, 0.053, 3.4, 0.26, 7.6], "120 to 140": [4.3, 0.031, 1.2, 0.15, 7.7], "140 to 160": [5.8, 0.029, 1.6, 0.13, 9.1], "160 to 180": [6.9, 0.026, 1.6, 0.14, 9.6], "180 to 200": [6.2, 0.025, 1.4, 0.11, 10.5], "200 to 220": [5.5, 0.017, 0.8, 0.09, 7.2], "220 to 240": [3.3, 0.008, 0.2, 0.05, 5.1], "240 to 260": [2.9, 0.008, 0.2, 0.06, 6.4], "260 to 280": [3.2, 0.011, 0.3, 0.06, 7.9], "280 to 300": [3.1, 0.008, 0.2, 0.05, 6.6], "300 to 320": [0.3, 0.004, 0.0, 0.05, 0.2]}}, "dielectric_response": {"method": "Perturbation theory in r²SCAN+rVV10 by our DFT code, on one shifted k-point, with the ions' part from the harmonic modes at Γ. One soft mode can dominate that part in a cell, so these are medians over cells 1, 2, 3, 4 and 5.", "known_error": "These weren't checked against measurements, and defect levels in a quenched cell's gap can inflate them. In 99 chalcogenide cells the electronic constant was a median 6% above that of a method in VASP, and the static one 9%. In cells 1, 2, 3, 4 and 5, the program warned that the k-points may be too few for this response.", "electronic_dielectric_constant": 10.5, "static_dielectric_constant": 23.4, "mean_born_charges_e": {"Ge": 2.5, "Sb": 3.0, "Se": -1.72, "Te": -0.52}}, "run_times": ["r²SCAN+rVV10 relaxation, perturbation theory with a field and Allen–Feldman sums in our DFT code, 5 runs (97 to 103 atoms): 1,025 to 3,678 s each on 16 vCPUs (AMD EPYC).", "r²SCAN+rVV10 relaxation, perturbation theory and Allen–Feldman sums in our DFT code (103 atoms): 3,038 s on 16 vCPUs (AMD EPYC)."]}